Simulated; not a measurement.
{"formula": "RbAgSe", "space_group": "P-6m2", "property": "orbital make-up of the electronic states", "method": {"name": "r²SCAN+rVV10, with Löwdin's projections of the states", "program": "our DFT code", "known_error": "In our tests on 61 crystals, our DFT code and VASP agreed within 0.05 eV on a centre and 1 point on a share nine times in ten, but another choice of orbitals often changes a share by 10 to 60% of itself, and typically moves a centre by 0.1 eV, or by 0.3 for an early metal's d and 0.7 for a metal's p."}, "notes": ["Our DFT code projects the states on free atoms' orbitals, made orthogonal by Löwdin's method, and our own script averages over energy, so counts and shares are approximate.", "A shell's centre is the mean energy of the middle 80% of its filled states, over all its element's atoms, and its marks are the means around their 10% and 90% points. Its count includes its share of the bonds, so a formally empty shell has one too.", "Energies are from the valence-band top, and states are counted down to −12 eV, or −17 for Rb 4p and Se 4p. A shell may have gaps between its marks, so its centre is a mean and needn't be a level. Weight in a distant band can pull a mark far out, and the centre too.", "The shares of the highest filled and the lowest empty state are means over any states that are degenerate with them. Those within 0.3 eV can differ, since a flatter band nearby can outweigh that state.", "These states are calculated without spin–orbit coupling, which would split Rb 4p and Se 4p.", "The remaining notes are on the crystal's structure and ground state.", "r²SCAN+rVV10 puts Cu's and Ag's filled d levels too high, so such a compound's gap is typically 0.6 to 1.1 eV too narrow, and can close."], "caution": "Some of these results are doubtful; see the notes after them.", "structure": {"cell": {"a": 4.525, "c": 4.906}, "sites": [["Rb", "1a", 0, 0, 0], ["Ag", "1d", "1/3", "2/3", 0.5], ["Se", "1f", "2/3", "1/3", 0.5]], "relaxed_in": "r²SCAN+rVV10", "starting_structure": "a calculated one from the Alexandria database"}, "values": {"filled_shells": {"Rb 4p": {"electrons_per_atom": 6.0, "centre_eV": -11.47, "lower_mark_eV": -11.6, "upper_mark_eV": -11.3}, "Ag 4d": {"electrons_per_atom": 9.8, "centre_eV": -4.16, "lower_mark_eV": -4.9, "upper_mark_eV": -2.7}, "Se 4p": {"electrons_per_atom": 5.1, "centre_eV": -2.44, "lower_mark_eV": -4.9, "upper_mark_eV": -1.0}}, "shares_within_0.3_eV_of_the_valence_band_top_percent": {"Se 4p": 69, "Ag 4d": 26, "the rest": 5}, "shares_within_0.3_eV_of_the_conduction_band_bottom_percent": {"Se 4p": 9, "Ag 4d": 4, "the rest": 87}, "shares_of_the_highest_filled_state_percent": {"Se 4p": 71, "Ag 4d": 26, "the rest": 3}, "shares_of_the_lowest_empty_state_percent": {"Ag 4d": 3, "the rest": 97}}, "ground_state": {"method": "r²SCAN+rVV10", "program": "our DFT code", "energy_above_hull_meV_per_atom": 9, "magnetic_order": "none"}, "notes_on_the_results": {"notes": ["The highest energy at which Rb 4p holds most of the states is −11.10 eV, and the next band begins 5.95 eV above that.", "At the conduction-band bottom the band is so light that few k-points lie near it, so the shares within 0.3 eV of it may be off by 10 points.", "The rest of the states lies in shells that aren't named, such as most elements' outer s, or in no orbital, as between the atoms. At the conduction-band bottom it is so large that the named shells are a poor description. Most metals' empty p shells aren't projected on, so their neighbours' counts and shares take in part of that weight.", "The remaining notes are on the crystal's structure and ground state.", "The crystal lies 9 meV per atom above another structure of this formula, one from our own calculations in space group P6_3/mmc."]}, "run_times": {"this_property": ["Our DFT code, r²SCAN+rVV10 single point with density of states (3 atoms, 384 k-points, 2,352-point k-mesh for the density of states): 29 s on 4 vCPUs (Intel Xeon)."]}}